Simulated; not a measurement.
{"formula": "Sr2TeF2", "space_group": "I4/mmm", "property": "Bader charges", "method": {"name": "r²SCAN, with Bader's analysis of the density", "program": "our DFT code", "known_error": "In our tests on over 100 crystals, our DFT code's and VASP's mean charges of an element differed by 0.01 e in the median, and by about 0.3 e at most, in perchlorates, where our DFT code's match a calculation with all the electrons."}, "notes": ["A Bader charge is not an oxidation state: in a salt it's usually smaller, and in an alloy it also counts how the atoms share the space.", "Our own script averages the atoms' charges, and gives any maximum of the density on a bond between two like atoms of a non-metal or metalloid to those atoms.", "The values leave out spin–orbit coupling.", "The remaining notes are on the crystal's structure and ground state.", "The gap in r²SCAN is typically 20 to 30% too narrow, by our tests."], "structure": {"cell": {"a": 4.161, "c": 13.18}, "sites": [["Sr", "4e", 0, 0, 0.3534], ["Te", "2a", 0, 0, 0], ["F", "4d", 0, 0.5, 0.25]], "relaxed_in": "r²SCAN", "starting_structure": "a calculated one, made by putting other elements into a structure from the Materials Project or the Crystallography Open Database and relaxing it with the learned potential PET-OMat"}, "values": {"mean_charges_e": {"Sr": 1.61, "Te": -1.47, "F": -0.87}, "mean_basin_volumes_Å3": {"Sr": 18.1, "Te": 48.4, "F": 14.8}}, "ground_state": {"method": "r²SCAN", "program": "our DFT code", "energy_above_hull_meV_per_atom": 16, "magnetic_order": "none"}, "run_times": {"this_property": ["Our DFT code, r²SCAN single point with Bader charges (5 atoms, 400 k-points): 6 s on 4 vCPUs (AMD EPYC)."]}}